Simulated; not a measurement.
{"formula": "Cs3AmSb2O6", "space_group": "P-3m1", "property": "effective masses", "method": {"name": "r²SCAN without spin–orbit coupling or phonons, as the bare bands' conductivity masses, averaged over each edge's carriers at 300 K", "program": "The DFT code and BoltzTraP2 26.3.1"}, "notes": ["A carrier's mass is the harmonic mean over directions.", "The distance to the next band is the least at one k-point, among the states within 0.1 eV of the edge.", "A density-of-states mass is that of one band with both spins which would hold as many carriers.", "The moments are held in their order, which a real crystal may have lost at 300 K. Another order, even of nearly the same energy, can halve or double a heavy mass.", "In reality an actinide's 5f bands are much changed by spin–orbit coupling and by correlation, which are left out, so the figures for any edge that is made of them are only a rough guide.", "Coordinates of k are in the reciprocal axes of the conventional cell.", "The remaining notes are on the crystal's structure and ground state.", "Nearly all the compounds of Am from which the hull is built are copies of like elements' compounds, so a missing competing phase is likelier than usual.", "A partly filled 5f shell has several states in r²SCAN, and a calculation can end in one that is up to 0.1 eV per atom above the lowest, with another gap and another ranking of the magnetic orders. In our tests against measurement, r²SCAN bound trivalent americium too weakly, by about 0.8 eV for each Am atom, and tetravalent by 0.4. So it can make americium divalent where it really isn't.", "The ground state's moments on americium are the spins alone, without the orbital moments that spin–orbit coupling brings. In trivalent americium, the usual kind, the orbital moment cancels the spin, so americium may really have no moment.", "r²SCAN puts the filled 5f levels of americium too high and the empty ones too low, so the real gap may be much wider than r²SCAN's, as it was by 1.5 to 2 eV in our tests of three dioxides.", "The ground state's two gaps alone don't show whether spin–orbit coupling has inverted the bands.", "With spin–orbit coupling a gap in r²SCAN is usually too narrow, unless the bands are inverted, so it needn't be nearer the real one than the gap without.", "r²SCAN can choose the wrong magnetic order, or give one to a crystal that really has none."], "caution": "Some of these results are doubtful; see the notes after them.", "values": {"electron_mass_mₑ": 3.0, "electron_masses_by_direction_mₑ": {"in the ab plane": 2.5, "along c": 5.4}, "electron_density_of_states_mass_mₑ": 2.3, "effective_density_of_conduction_states_at_300_K_per_cm3": 8.8e+19, "conduction_bottom_at": "H", "distance_to_the_next_conduction_band_of_its_spin_eV": 1.2, "distance_to_the_conduction_bottom_of_the_other_spin_eV": 1.28, "hole_mass_mₑ": 12, "hole_masses_by_direction_mₑ": {"in the ab plane": 8.7, "along c": 50}, "hole_density_of_states_mass_mₑ": 10, "effective_density_of_valence_states_at_300_K_per_cm3": 8.2e+20, "valence_top_at": "A", "distance_to_the_next_valence_band_of_its_spin_eV": 0.0, "distance_to_the_valence_top_of_the_other_spin_eV": 1.58}, "structure": {"cell": {"a": 6.358, "c": 7.9}, "sites": [["Cs", "1a", 0, 0, 0], ["Cs", "2d", "1/3", "2/3", 0.3286], ["Am", "1b", 0, 0, 0.5], ["Sb", "2d", "1/3", "2/3", 0.7849], ["O", "6i", 0.1765, 0.8235, 0.6717]], "relaxed_in": "r²SCAN", "starting_structure": "a guess, made by putting other elements into another crystal's structure, with its cell estimated from like compounds, by learned potentials and a fit to DFT's volumes"}, "ground_state": {"method": "r²SCAN", "program": "dft", "energy_above_hull_meV_per_atom": 0, "magnetic_order": "ferromagnetic", "kind_of_order_is_decided_in_this_method": false}, "notes_on_the_results": {"notes": ["Spin–orbit coupling, which is left out, takes much of r²SCAN's gap, so the real masses may be far from these, and even several times lighter.", "Two bands of one spin meet at the valence top, to within 5 meV.", "HSE06 puts the valence top near k = (0, 0.33, 0.33), so the holes' masses may differ from these.", "The gap of these bands, 0.59 eV, is well under HSE06's, 2.92, so their edges may be other states than the real ones, or have other shapes.", "The remaining notes are on the crystal's structure and ground state.", "The magnetic order is undecided, since the lowest states are too close to rank with confidence.", "The gap depends on the order: in r²SCAN and on the same k-points, another state, with opposed spins and no net moment, has a gap that is 0.05 eV wider."], "on_the_method": {"known_error": "We have no test on magnets or on bands as narrow as its electrons' and holes', whose masses depend strongly on the functional, and whose real carriers often hop as small polarons."}}, "run_times": {"this_property": ["r²SCAN single point with band energies, 4 runs (12 atoms, 144 k-points, spin-polarised): from 17 s (bands at 31 k-points) to 71 s (bands at 320 k-points) on 16 vCPUs (Intel Xeon), summing to 3.2 min.", "BoltzTraP2, band interpolation and Boltzmann transport (12 atoms, 4 bands, 79 irreducible k-points): 5 s on 4 vCPUs (AMD EPYC).", "Together these used 51 vCPU-minutes."]}}